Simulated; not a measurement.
{"formula": "K2Tl4O7", "space_group": "P-31m", "property": "relaxed structure and formation energy", "method": {"name": "r²SCAN", "program": "our DFT code", "known_error": "On oxides and halides in our tests, it missed measured formation enthalpies by 0.07 eV per atom and volumes by 1% on average. Its competing phases and elements may have used any of our builds. Put on one zero, their energies agreed within 0.13 meV per atom in nine of ten, but about one magnetic run in fifty ended in another state."}, "notes": ["A learned potential took the relaxation's first steps, and DFT finished it. No distortion of lower symmetry was looked for, except any that an order of spins or orbitals brings, so the crystal may be unstable against one.", "The values with spin–orbit coupling rest on a further run, with no atom moved. All the others leave it out. In our tests on six compounds, our DFT code and VASP differed by 0.01 eV per atom on average in the coupling's effect on the formation energy.", "The hull is built from a list of measured and predicted phases of these elements, in the same method. Most of those were relaxed by a learned potential and then loosely by DFT, which in a few left the potential's cell as it was.", "Without spin–orbit coupling, which lowers free atoms of Tl, Pb, Bi and Po, the cohesive energy is too high.", "A label such as Tl1 counts that element's sites, in the structure's order.", "The formation energy is relative to bcc K, hcp Tl and O₂ molecules.", "Our list of phases has no other structure of this formula, so none was compared."], "caution": "Some of these results are doubtful; see the notes after them.", "values": {"formation_energy_eV_per_atom": -0.964, "energy_above_hull_meV_per_atom": 64, "cohesive_energy_eV_per_atom": 3.27, "band_gap_eV": 0.42, "gap_is_direct": false, "least_direct_gap_eV": 0.46, "density_g_per_cm3": 7.67, "volume_Å3_per_atom": 16.78, "magnetic_order": "none", "formation_energy_with_spin_orbit_eV_per_atom": -0.941, "band_gap_with_spin_orbit_eV": 0.37, "least_direct_gap_with_spin_orbit_eV": 0.41, "dimensions_of_bonding": 3, "is_polar": false, "nearest_neighbours_Å": {"Tl–O": 2.09, "K–O": 3.01}, "neighbours": {"K": "9 O (6 at 3.01 and 3 at 3.37 Å) and 3 K at 3.37 Å", "Tl1": "6 O at 2.28 Å [TlO₆ octahedron, angles 84 to 97°]", "Tl2": "4 O (1 at 2.09 and 3 at 2.16 Å) [TlO₄, with angles of 98 and 118°]", "O1": "2 Tl at 2.09 Å (180° apart) and 6 K at 3.37 Å", "O2": "3 Tl (1 at 2.16 and 2 at 2.28 Å) and 2 K at 3.01 Å"}, "shortest_distances_of_other_pairs_Å": {"Tl–Tl": 3.21, "K–Tl": 3.69}, "lowest_mixture_of_other_formulas": [{"formula": "KTlO2", "space_group": "R-3m", "share_of_atoms": 0.615, "formation_energy_eV_per_atom": -1.182, "structure_is_from": "the Materials Project"}, {"formula": "Tl2O3", "space_group": "Ia-3", "share_of_atoms": 0.385, "formation_energy_eV_per_atom": -0.783, "structure_is_from": "the Materials Project"}], "energy_above_that_mixture_meV_per_atom": 64}, "structure": {"cell": {"a": 5.841, "c": 7.38}, "sites": [["K", "2c", "1/3", "2/3", 0], ["Tl", "2d", "1/3", "2/3", 0.5], ["Tl", "2e", 0, 0, 0.2826], ["O", "1a", 0, 0, 0], ["O", "6k", 0.3672, 0, 0.3211]], "relaxed_in": "r²SCAN", "before_relaxation": {"source": "a guess, made by putting other elements into a structure that a learned potential had relaxed, and scaling its cell", "space_group": "P-31m", "cell": {"a": 5.862, "c": 7.487}, "sites": [["K", "2c", "1/3", "2/3", 0], ["Tl", "2d", "1/3", "2/3", 0.5], ["Tl", "2e", 0, 0, 0.2803], ["O", "1a", 0, 0, 0], ["O", "6k", 0.3633, 0, 0.3265]]}}, "notes_on_the_results": {"notes": ["With a gap as narrow as this crystal's, r²SCAN can put the wrong valley lowest, as it does in Ge.", "Through its 6 O, Tl1 shares edges with 3 Tl, and corners with 6 Tl (Tl–O–Tl 114°). Through its 4 O, Tl2 shares corners with 7 Tl (Tl–O–Tl 114 to 180°). That count leaves out K.", "No moments survive from a start with parallel spins.", "The band gap is indirect, from A to Γ. The least direct gap lies at Γ.", "Spin–orbit coupling changes the gap by at most a third, and on average narrows the direct gaps by under a third of the least one, so the bands are taken not to be inverted by it.", "In r²SCAN, a gap as narrow as this crystal's is often half the real one, or less."]}, "run_times": {"relaxation_and_ground_state": ["The learned potential PET-MAD, first guess at the structure, which DFT may not use (13 atoms): 10 s on 4 vCPUs (Intel Xeon).", "Our DFT code, r²SCAN single point, 3 runs (13 atoms): from 11 s (81 k-points) to 20 s (245 k-points) on 4 vCPUs (Intel Xeon), summing to 47 s.", "Our DFT code, r²SCAN relaxation (13 atoms, 81 k-points, 5 steps): 25 s on 4 vCPUs (Intel Xeon).", "Our DFT code, r²SCAN single point with band energies (13 atoms, 150 k-points, bands at 96 k-points): 4 s on 16 vCPUs (AMD EPYC).", "Our DFT code, r²SCAN single point with band energies (13 atoms, 150 k-points, bands at 6 k-points): 16 s on 4 vCPUs (Intel Xeon).", "Our DFT code, r²SCAN+SOC single point with band energies, 2 runs (13 atoms, 81 k-points): 9 s (bands at 8 k-points) and 12 s (with a search for the band edges over many further k-points) on 16 vCPUs (Intel Xeon).", "Together these used 13 vCPU-minutes."]}}